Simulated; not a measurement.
{"formula": "SnSe2", "space_group": "Fd-3m", "property": "spin–orbit splittings at the band edges", "method": {"name": "r²SCAN with spin–orbit coupling", "program": "dft", "known_error": "In our tests on 11 semiconductors with no atom heavier than tellurium, r²SCAN's split-off energies were typically 5% under the measured ones (in Carrier and Wei, arXiv:cond-mat/0403409), while its gaps are usually too narrow, and its spin splittings have had only one test against measurement (Sakano et al., arXiv:1205.3005)."}, "notes": ["The bands, and so the gap, were made self-consistent with spin–orbit coupling, with no atom moved.", "The crystal has an inversion, which with time reversal keeps every level twofold, so no band's spins are split.", "Coordinates of k are in the reciprocal axes of the conventional cell."], "caution": "The crystal's structure or ground state is in some doubt; see the notes after the results.", "structure": {"origin_choice": 2, "cell": {"a": 10.843}, "sites": [["Sn", "16c", 0, 0, 0], ["Se", "32e", 0.2501, 0.2501, 0.2501]], "relaxed_in": "r²SCAN+rVV10", "starting_structure": "a guess, made by putting other elements into another crystal's structure, and relaxing or resizing it with learned potentials"}, "values": {"r²SCAN_gap_without_the_coupling_eV": 0.57, "r²SCAN_gap_with_the_coupling_eV": 0.57, "valence_top_at": "near k = (0.58, 0.58, 0)", "conduction_bottom_at": "Γ", "valence_spin_splitting_meV": 0, "valence_spin_splitting_coefficient_α_eV_Å": 0, "conduction_split_off_energy_eV": 0.023, "conduction_spin_splitting_meV": 0, "conduction_spin_splitting_coefficient_α_eV_Å": 0}, "measured": ["Measured on SnSe2 (phase not stated): band gap 1.0 eV (single crystal, indirect, forbidden transitions, optical absorption).", "Measured on SnSe2 (trigonal, P-3m1): band gap 0.97 eV.", "Measured on SnSe2 (CdI2 type, P-3m1): band gap 0.97 eV (single crystal, 300 K, indirect, forbidden transitions, optical absorption edge)."], "ground_state": {"method": "r²SCAN+rVV10", "program": "dft", "energy_above_hull_meV_per_atom": 6, "magnetic_order": "none"}, "notes_on_the_results": {"notes": ["Without the coupling, the conduction edge at Γ is a threefold level. With it, the edge there is twofold, counting spins, and a fourfold level lies 23 meV higher, which is the split-off energy.", "Without the coupling, the valence edge isn't a threefold level that lies clear of the other bands, so it gets no split-off energy.", "The remaining notes are on the crystal's structure and ground state.", "The crystal lies 6 meV per atom above another structure of this formula, a measured one (COD 1548807) in space group P-3m1.", "At its size, the gap in r²SCAN+rVV10 is typically 20 to 40% too narrow, by our tests, and can be under half the real one."]}, "run_times": {"this_property": ["r²SCAN single point, 2 runs (12 atoms): 7 s (3×3×3 k-mesh) and 8 s (5×5×5 k-mesh) on 4 vCPUs (AMD EPYC).", "r²SCAN single point with band energies, 2 runs (12 atoms, 4×4×4 k-mesh): 14 s (bands at 9 k-points) and 21 s (bands at 33 k-points) on 4 vCPUs (AMD EPYC).", "r²SCAN+SOC single point with band energies (12 atoms, 4×4×4 k-mesh, with a search for the band edges over many further k-points): 11 s on 16 vCPUs (AMD EPYC).", "Together these used 6.3 vCPU-minutes."]}}